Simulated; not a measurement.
{"formula": "Y5Ag", "space_group": "P4/mmm", "property": "optical response and colour of a metal", "method": {"name": "r²SCAN", "program": "dft", "known_error": "In our tests on 21 metals, its reflectance near 633 nm missed the measured one by 4 percentage points in the median, but by 19 to 28 in copper, TiN and AuAl₂, and in an earlier test by 38 in VN."}, "notes": ["The spectrum is that of independent particles, without local fields or spin–orbit coupling. The free electrons' damping isn't calculated, but taken as 0.1 eV. The transitions between bands are smeared by 0.1 eV, and their lifetimes, which would smooth peaks and dips, are left out.", "A reflectance is a flat surface's at normal incidence, and the colour is that of its mirror reflection in daylight. They and ε are means over polarisations. The film is free-standing and has that mean ε, and the sunlight is AM1.5G. The sphere is far smaller than the wavelength, and a value for a range is a mean over photon energy.", "These are the figures of the magnetic order that is given, and can change much with that order. The plasma energy and colour can be far off if the moments are false.", "The lowest plasmon is taken as the first energy at which ε₁ rises through zero with an ε₂ under 2, or under 5 if that zero is sharp. The strongest peak of energy loss can lie far higher. Over 8 eV ε₁ often grazes zero, so the plasmon can be many eV wide, and another zero could have counted. Its energy hasn't been tested against measurement.", "The remaining notes are on the crystal's structure and ground state.", "r²SCAN can give a metal moments that are too large, or that the real one lacks, and can choose the wrong order."], "structure": {"cell": {"a": 3.674, "c": 13.487}, "sites": [["Y", "1a", 0, 0, 0], ["Y", "2g", 0, 0, 0.3668], ["Y", "2h", 0.5, 0.5, 0.1861], ["Ag", "1d", 0.5, 0.5, 0.5]], "relaxed_in": "r²SCAN", "starting_structure": "a calculated one from the Alexandria database"}, "values": {"unscreened_plasma_energy_of_free_electrons_eV": 2.92, "least_unscreened_plasma_energy_over_polarisations_eV": 1.49, "polarisation_of_plasmon_and_onset": "across c", "lowest_plasmon_eV": 11.95, "interband_onset_eV": null, "reflectance_percent": {"450 nm": 49, "550 nm": 50, "633 nm": 49, "650 nm": 50}, "permittivity_at_633_nm": {"ε1": -0.79, "ε2": 14}, "interband_ε2": {"0.5 eV": 36, "0.75 eV": 30, "1 eV": 26, "1.25 eV": 24, "1.5 eV": 20, "2 eV": 14, "3 eV": 9.6, "5 eV": 4.1}, "plasmonic_quality_−ε1/ε2_at_633_nm": 0.06, "colour_CIELAB": {"L*": 76, "a*": -1, "b*": 1, "C*": 2}, "sunlight_absorbed_by_an_opaque_piece_percent": 46, "daylight_through_a_10_nm_film_percent": 31, "width_of_hyperbolic_range_eV": 0.0, "absorption_of_a_small_sphere_in_water_um2_per_um3": {"400 to 700 nm": 22, "700 to 1350 nm": 7.0}, "mean_interband_ε2_from_800_to_2500_nm": 27}, "ground_state": {"method": "r²SCAN", "program": "dft", "energy_above_hull_meV_per_atom": 49, "magnetic_order": "ferrimagnetic"}, "notes_on_the_results": {"notes": ["The free electrons' plasma energy is 2.92 eV (3.4 across c and 1.5 along c). The plasmon is given for light polarised across c, where the crystal conducts best. That polarisation's ε₁ first rises through zero at 5.91 eV, but with an ε₂ of 3.4 that is too damped to count as a plasmon. With such a loss a zero counts only if its width is under a fifth of its energy, and this one's width is 2.85 eV. The lowest zero that is sharp, or has little loss, is the plasmon at 11.95 eV. By axis, the lowest plasmons are: none under 8 eV (a zero at 5.91 eV is too damped) across c and 7.04 eV (a zero at 0.16 eV is too damped) along c.", "Up to 8 eV, the mean ε₂ of the transitions between bands has a local peak of 4.2 at 7.3 eV. For light polarised across c, the ε₂ of the transitions between bands is already over 1 at 0.3 eV, the lowest energy that is looked at, so no onset is given. A clear window, in which it stays under 1 just above the plasmon, is looked for only where the plasmon lies under 5 eV.", "At 633 nm, by axis, ε is −1.3 + 13i across c and 0.26 + 16i along c.", "The absorption of a small sphere of it in water has no strong, clear peak between 0.5 and 5 eV, but rises to 81 μm² per μm³ by 5 eV. The sphere's plasmon needs ε₁ near −3.5 and a small ε₂.", "From 0.3 eV, the lowest energy that is looked at, to 1.38 eV, ε₁ is negative for one polarisation and positive for another, and that is the widest of several such stretches. But to count as hyperbolic it has to be larger in size than ε₂ in both, and no such range is 0.05 eV wide. Within that stretch it comes nearest at 0.40 eV, where ε is −64 + 57i across c and 33 + 45i along c."]}, "run_times": {"this_property": ["r²SCAN single point with independent-particle optics (6 atoms, 484 k-points, 242-point k-mesh for the optics, 115 bands, k·p interpolation between the k-points, spin-polarised): 2.0 min on 4 vCPUs (AMD EPYC)."]}}